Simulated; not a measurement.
{"property": "how strain changes a hop's barrier", "host": "fcc Al", "formula": "Al", "defect": "Pd on a site of Al paired with a vacancy of Al", "symbol": "Pd_Al–v_Al", "method": "Plane-wave PAW DFT, in a supercell of 108 sites with 6×6×6 k-points, Methfessel–Paxton smearing of 0.2 eV and the defect's own symmetry, at 0 K and without vibrations, dispersion or spin–orbit coupling. The starts are the lowest form and the highest saddle of the lowest path for long-range travel that a search with elastic bands had found in r²SCAN, without strain and with an older build. That path keeps the vacancy within 4.0 Å of the guest. PBEsol relaxed the atoms to 0.005 eV/Å without strain, and to 0.01 at each strain of the series. The saddle, to twice those forces, came from a minimum-mode search on 2×2×2 k-points that tested its curvature and order once but not its ends, and was mostly followed by relaxations across that mode and our own Newton steps along it. r²SCAN and RPBE each moved the atoms again, without strain. Each method has its own lattice and elastic constants, and its cutoff's middle is 390 eV in PBEsol, 450 eV in r²SCAN and 390 eV in RPBE. Each relaxed cell was searched for lower electronic states of that symmetry. A strained one starts from the unstrained structure and magnetic order, so another form may come lower under strain. Dipoles come from the stress less the perfect supercell's, averaged over the defect's own symmetry.", "known_error": "This kind missed its check against measurements. The main methods missed five measured migration volumes, all small and four of them in metals, by 93% of their mean size on average, and one in its sign. PBEsol came within 15% on average of ten activation volumes of diffusion in Cu, Ag, Au and Al, but those are mostly the vacancy's formation. Five interstitials' anisotropies at rest in bcc metals came within 4% on average, though four were measured only as one range. No compound or saddle's anisotropy was checked. The k-mesh suits the barrier and the migration volume, in which its error mostly cancels, but is coarse for each state's own relaxation volume and dipole. ", "definitions": "Strain and stress are positive in tension. The conventional cell's a lies along x and its b in the plane of x and y, and tensors are listed as xx, yy, zz, yz, xz and xy. The elastic dipole is minus the formation energy's slope in the strain, with the atoms' chemical potentials fixed. The relaxation volume is that energy's slope in the pressure, where 1 Å³ is 6.24 meV/GPa. It's the crystal's change of volume at a fixed number of sites. An atom's listed neighbours are only its nearest, and may leave out bonds that are over about a tenth longer. So these volumes and the series leave out the new site that a vacancy's atom may take elsewhere, which its formation volume and enthalpy would include. The barrier is the saddle's energy over the lowest form's, which needn't lie beside it, and leaves out the defect's formation. The migration dipole is the saddle's less the mean over the lowest form's orientations, and a positive migration volume means that pressure raises the barrier. Under biaxial strain the crystal is a film on the named plane with a free face, and under uniaxial stress a bar along the named direction with free sides, both by linear elasticity. Slopes are for the printed orientation under each equivalent plane or direction. The series takes at each sign the one that lowers the energy most, as if the defect could turn, and does so for the form and the saddle separately, so it gives the easiest copy of this hop, which needn't be enough for long-range travel. The barrier's slopes hold only while a strain splits the lowest form's orientations by less than kT.", "notes": ["Another form lay within 0.15 eV of the lowest, and could fall below it under strain."], "host_crystal": {"space_group": "Fm-3m", "a_b_c_Å": {"PBEsol": [4.015, 4.015, 4.015], "r²SCAN": [3.994, 3.994, 3.994], "RPBE": [4.065, 4.065, 4.065]}, "volume_per_atom_Å3": {"PBEsol": 16.18, "r²SCAN": 15.93, "RPBE": 16.8}, "bulk_modulus_GPa": {"PBEsol": 82, "r²SCAN": 92, "RPBE": 76}, "elastic_constants_in_PBEsol_GPa": {"C11": 118, "C12": 64, "C44": 36}}, "lowest_form": {"structure_in_PBEsol": {"point_group_within_0.04_Å": "mm2", "in_words": "One Pd has 11 Al at 2.73 to 2.81 Å, and lies on a site of Al, which in the perfect crystal has 12 neighbours at a mean 2.84 Å. A site of Al, which in the perfect crystal has 12 neighbours at a mean 2.84 Å, is empty, with 11 Al at 2.71 to 2.83 Å and 1 Pd at 2.93 Å from its middle.", "nearest_atoms_Å": ["Pd -1.04 -1.04 0.00", "Al 1.00 -0.92 1.88", "Al -0.92 1.00 1.88", "Al 1.00 -0.92 -1.88", "Al -0.92 1.00 -1.88", "Al -2.97 -2.97 0.00", "Al -2.95 -0.97 1.98", "Al -0.97 -2.95 1.98", "Al -2.95 -0.97 -1.98", "Al -0.97 -2.95 -1.98", "Al 1.03 3.01 1.96", "Al 3.01 1.03 1.96", "Al 1.03 3.01 -1.96", "Al 3.01 1.03 -1.96", "Al -2.96 1.01 0.00", "Al 1.01 -2.96 0.00", "Al 3.02 3.02 0.00", "Al -0.95 3.05 0.00", "Al 3.05 -0.95 0.00"]}, "Bader_charges_and_volumes_in_PBEsol": "Pd -1.86 e and 24.9 Å³", "elastic_dipole_eV": {"PBEsol": [-4.8, -4.8, -6.9, 0.0, 0.0, 0.1], "r²SCAN": [-4.1, -4.1, -6.0, 0.0, 0.0, 0.2], "RPBE": [-4.1, -4.1, -5.8, 0.0, 0.0, 0.1]}, "relaxation_volume_Å3": {"PBEsol": -10.7, "r²SCAN": -8.2, "RPBE": -9.8}}, "saddle": {"structure_in_PBEsol": {"point_group_within_0.04_Å": "mm2", "in_words": "One Pd lies between the sites, with 4 Al at 2.47 to 2.58 Å and 2 Al at 2.75 Å. A site of Al, which in the perfect crystal has 12 neighbours at a mean 2.84 Å, is empty, with 11 Al at 2.63 to 2.97 Å from its middle. A second has the same distances.", "nearest_atoms_Å": ["Pd 0.13 -0.13 0.00", "Al 0.96 -0.96 2.17", "Al 0.96 -0.96 -2.17", "Al -1.02 1.02 2.01", "Al -1.02 1.02 -2.01", "Al 2.79 -0.81 0.00", "Al 0.81 -2.79 0.00", "Al -2.96 0.97 0.00", "Al -0.97 2.96 0.00", "Al 2.91 3.05 0.00", "Al -3.05 -2.91 0.00", "Al -3.06 -0.95 2.00", "Al 0.95 3.06 2.00", "Al -3.06 -0.95 -2.00", "Al 0.95 3.06 -2.00", "Al 2.92 1.10 2.02", "Al -1.10 -2.92 2.02", "Al 2.92 1.10 -2.02", "Al -1.10 -2.92 -2.02"]}, "Bader_charges_and_volumes_in_PBEsol": "Pd -1.89 e and 27.2 Å³", "elastic_dipole_eV": {"PBEsol": [-4.1, -4.1, -0.2, 0.0, 0.0, 1.7], "r²SCAN": [-3.5, -3.5, 1.1, 0.0, 0.0, 2.4], "RPBE": [-3.3, -3.3, 0.3, 0.0, 0.0, 1.5]}, "relaxation_volume_Å3": {"PBEsol": -5.5, "r²SCAN": -3.5, "RPBE": -4.4}}, "hop": {"largest_moves_between_its_ends": "Pd by (2.1, 2.1, 0.0) Å", "barrier_eV": {"PBEsol": 0.93, "r²SCAN": 1.0, "RPBE": 0.81}, "migration_dipole_eV": {"PBEsol": [1.4, 1.4, 5.2, 0.0, 0.0, 1.7], "r²SCAN": [1.2, 1.2, 5.8, 0.0, 0.0, 2.4], "RPBE": [1.4, 1.4, 4.9, 0.0, 0.0, 1.5]}, "migration_volume_Å3": {"PBEsol": 5.2, "r²SCAN": 4.7, "RPBE": 5.4}, "slopes_of_the_barrier": {"meV_per_%_of_biaxial_strain": {"(1 1 1), (1 1 -1)": {"PBEsol": -9, "r²SCAN": -4, "RPBE": -9}, "(1 -1 -1), (1 -1 1)": {"PBEsol": -51, "r²SCAN": -61, "RPBE": -46}}, "meV_per_%_of_strain_under_uniaxial_stress": {"[1 0 0], [0 1 0]": {"PBEsol": 10, "r²SCAN": 11, "RPBE": 9}, "[0 0 1]": {"PBEsol": -43, "r²SCAN": -50, "RPBE": -40}}}, "classical_rates_with_an_assumed_prefactor_of_1e13_per_s": {"at_400_°C": {"log10_of_hops_per_s": {"PBEsol": 6.0, "r²SCAN": 5.5, "RPBE": 6.9}, "factor_at_1_GPa_of_pressure": {"PBEsol": 0.57, "r²SCAN": 0.6, "RPBE": 0.56}, "range_of_the_methods_in_decades": 1.4}}}, "agreement_of_the_methods": "Each of the defect's volumes and slopes has 3 methods. Of the 7 that aren't close to zero, they agree on every sign, and their range is a median 23% of the largest size.", "series_in_PBEsol": {"hydrostatic_pressure": {"volume_change_%": [-1.5, 0.0, 1.5], "pressure_GPa": [1.28, 0.0, -1.19], "lowest_form": {"mean_distance_from_Pd_to_its_11_nearest_Al_Å": [2.759, 2.77, 2.781], "mean_distance_from_an_empty_site_of_Al_to_its_neighbours_Å": [2.764, 2.779, 2.794]}, "saddle": {"mean_distance_from_Pd_to_its_6_nearest_Al_Å": [2.651, 2.599, 2.59], "mean_distance_from_an_empty_site_of_Al_to_its_neighbours_less_any_that_has_left_its_site_Å": [2.799, 2.815, 2.83]}, "barrier_eV": [0.969, 0.931, 0.889]}, "biaxial_strain_on_(1 1 1)_unless_another_is_named": {"strain_%": [-2.0, -1.0, 0.0, 1.0, 2.0], "stress_GPa": [-3.16, -1.48, 0.0, 1.28, 2.36], "volume_change_per_unit_strain": 1.12, "lowest_form": {"plane": ["(1 1 1)", "(1 1 1)", null, "(1 -1 -1)", "(1 -1 -1)"], "mean_distance_from_Pd_to_its_11_nearest_Al_Å": [2.751, 2.761, 2.77, 2.777, 2.785], "mean_distance_from_an_empty_site_of_Al_to_its_neighbours_Å": [2.756, 2.768, 2.779, 2.79, 2.801]}, "saddle": {"plane": ["(1 1 1)", "(1 1 1)", null, "(1 -1 -1)", "(1 -1 -1)"], "mean_distance_from_Pd_to_its_6_nearest_Al_Å": [2.646, 2.658, 2.599, 2.611, 2.622], "mean_distance_from_an_empty_site_of_Al_to_its_neighbours_less_any_that_has_left_its_site_Å": [2.792, 2.802, 2.815, 2.824, 2.831]}, "barrier_eV": [0.93, 0.934, 0.931, 0.884, 0.843]}, "uniaxial_stress_along_[1 0 0]_unless_another_is_named": {"strain_%": [-1.0, 0.0, 1.0], "stress_GPa": [-0.74, 0.0, 0.73], "volume_change_per_unit_strain": 0.3, "lowest_form": {"direction": ["[0 0 1]", null, "[1 0 0]"], "mean_distance_from_Pd_to_its_11_nearest_Al_Å": [2.765, 2.77, 2.771], "mean_distance_from_an_empty_site_of_Al_to_its_neighbours_Å": [2.775, 2.779, 2.781]}, "saddle": {"direction": ["[1 0 0]", null, "[0 0 1]"], "mean_distance_from_Pd_to_its_6_nearest_Al_Å": [2.623, 2.599, 2.643], "mean_distance_from_an_empty_site_of_Al_to_its_neighbours_less_any_that_has_left_its_site_Å": [2.81, 2.815, 2.815]}, "barrier_eV": [0.94, 0.931, 0.899]}}, "run_times": ["PBEsol relaxation and search for lower states of the perfect supercell, in the DFT code (108 atoms): 37 s on 16 vCPUs (AMD EPYC).", "PBEsol relaxation and search for lower states, in the DFT code, in which at least one calculation stopped for want of memory, 2 runs (107 atoms): 197 to 425 s each on 16 vCPUs (AMD EPYC, AMD EPYC 9755).", "PBEsol relaxation and search for lower states, in the DFT code, 2 runs (107 atoms): 255 to 275 s each on 32 vCPUs (AMD EPYC 9755, Intel Xeon).", "PBEsol relaxations and searches for lower states under strain of the perfect supercell, in the DFT code, 5 runs (108 atoms): 57 to 175 s each on 16 vCPUs (AMD EPYC).", "PBEsol relaxations and searches for lower states under strain, in the DFT code, in which at least one calculation stopped for want of memory, 3 runs (107 atoms): 249 to 406 s each on 16 vCPUs (AMD EPYC, Intel Xeon).", "PBEsol relaxations and searches for lower states under strain, in the DFT code, 3 runs (107 atoms): 434 to 1,829 s each on 32 vCPUs (Intel Xeon).", "PBEsol saddle search, in the DFT code (107 atoms): 174 s on 16 vCPUs (Intel Xeon).", "PBEsol saddle search and search for lower states, in the DFT code (107 atoms): 420 s on 16 vCPUs (Intel Xeon).", "PBEsol saddle searches and searches for lower states under strain, in the DFT code, in which at least one calculation stopped for want of memory, 3 runs (107 atoms): 355 to 1,504 s each on 16 vCPUs (AMD EPYC, Intel Xeon).", "PBEsol saddle searches and searches for lower states under strain, in the DFT code, 3 runs (107 atoms): 282 to 4,458 s each on 32 vCPUs (AMD EPYC, Intel Xeon).", "r²SCAN relaxation and search for lower states of the perfect supercell, in the DFT code (108 atoms): 38 s on 16 vCPUs (AMD EPYC).", "r²SCAN relaxation and search for lower states, in the DFT code (107 atoms): 397 s on 16 vCPUs (AMD EPYC).", "r²SCAN saddle search and search for lower states, in the DFT code (107 atoms): 690 s on 16 vCPUs (Intel Xeon).", "RPBE relaxation and search for lower states of the perfect supercell, in the DFT code (108 atoms): 37 s on 16 vCPUs (AMD EPYC).", "RPBE relaxation and search for lower states, in the DFT code, in which at least one calculation stopped for want of memory (107 atoms): 607 s on 16 vCPUs (AMD EPYC 9755).", "RPBE relaxation and search for lower states, in the DFT code (107 atoms): 365 s on 32 vCPUs (Intel Xeon).", "RPBE saddle search and search for lower states, in the DFT code (107 atoms): 358 s on 16 vCPUs (Intel Xeon)."]}